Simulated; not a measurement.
{"formula": "YCuTeS", "space_group": "P2_1/c", "property": "point defect", "of": {"defect": "N on Te's site"}, "method": {"name": "r²SCAN supercell at one k-point, searched from several starting structures in PBEsol, corrected for its size, and set against HSE06's band edges", "program": "VASP 6.6.1, with our DFT code for the band edges and the permittivity, and pydefect 0.10.1 for the correction", "known_error": "Twenty-four acceptors' levels were 0.26 eV from measured ones on average, and mostly too deep; formation energies were 0.5 eV off for Schottky and Frenkel pairs, nearly all in halides, and a like calculation of neutral oxygen vacancies was 0.8 eV off."}, "notes": ["Charges from +1 to −1 were calculated, in a supercell of 48 atoms whose images lie 9.7 Å apart. There, at one mean-value k-point, away from Γ, VASP relaxed eight defect structures with PBEsol, and then, with r²SCAN, the best at each charge that the defect held. A relaxation stops, often at its first step in the second functional, once it is predicted to gain under 4 meV more in the first or 8 meV in the second, and that gain is counted. One that runs out of steps may have up to 50 meV left. The size correction (after Kumagai and Oba) uses a static permittivity of 20 to 37 by axis.", "N₂ is taken as no richer than at 1000 K and 1 bar, and all else is at 0 K.", "Only the nearest neighbours are listed, so longer bonds may be left out.", "The remaining notes are on the crystal's structure and ground state.", "r²SCAN puts Cu's and Ag's filled d levels too high, so such a compound's gap is typically 0.6 to 1.1 eV too narrow, and can close.", "With spin–orbit coupling a gap in r²SCAN is usually too narrow, so it needn't be nearer the real one than the gap without."], "caution": "Some of these results are doubtful; see the notes after them.", "structure": {"cell": {"a": 6.309, "b": 7.42, "c": 7.441, "beta": 92.73}, "sites": [["Y", "4e", 0.1377, 0.0227, 0.2699], ["Cu", "4e", 0.4229, 0.6543, 0.4637], ["Te", "4e", 0.3791, 0.1115, 0.7242], ["S", "4e", 0.0774, 0.7322, 0.4993]], "relaxed_in": "r²SCAN", "starting_structure": "a guess, made by putting other elements into another crystal's structure, and relaxing or resizing it with learned potentials"}, "values": {"host_band_gap_eV": 1.13, "stable_charges": [0, -1], "transition_levels": [{"charges": "0/-1", "above_valence_band_eV": 0.01, "below_conduction_band_eV": 1.12, "kind": "shallow acceptor"}], "formation_energy_with_fermi_level_at_valence_band_top_eV": {"0": 3.09, "-1": 3.1}, "formation_energy_with_fermi_level_in_mid_gap_eV": 2.53, "growth_for_these_energies": {"favours_the_defect": "most", "chemical_potentials_from_elements_at_0_K_eV": {"N": -1.03, "Te": -0.22}, "in_equilibrium_with": ["the phases into which the crystal would decompose, in its place", "elemental Cu", "N₂ gas at 1000 K and 1 bar", "solid Cu₇Te₄ from OQMD"]}}, "ground_state": {"method": "r²SCAN", "program": "our DFT code", "energy_above_hull_meV_per_atom": 35, "magnetic_order": "none"}, "notes_on_the_results": {"notes": ["Aligned by the mean electrostatic potential, HSE06's valence-band top lies 0.40 eV below r²SCAN's, and its conduction-band bottom 0.02 eV above r²SCAN's, whose gap is 0.71 eV with the supercell's settings. These values leave out spin–orbit coupling, which narrows the ground state's gap by 0.10 eV. Unless it is said below, a deep level stays put while those edges move, so its depth changes by that edge's shift.", "The level (0/−1) is shallow: no deeper state of its hole was found by a search that began in PBEsol, and a hydrogen-like model with a calculated band mass of 0.52 free-electron masses binds it by roughly 0.01 eV.", "At a charge of −1, it has 3 Cu at 1.91 to 2.08 Å and 2 Y at 2.24 to 2.31 Å, where Te had 3 Cu at 2.59 to 2.66 Å and 3 Y at 3.14 to 3.41 Å (of which 1 Y is now 4.25 Å away), and lies 0.7 Å off the site, and one Cu atom has moved 1.2 Å towards the defect's site.", "These energies put the crystal 35 meV per atom above its competing phases of other formulas, so it is taken as level with them, which narrows the chemical potentials' range or fixes them."]}, "run_times": {"this_property": ["Our DFT code, r²SCAN single point (16 atoms, 36 k-points): 15 s on 4 vCPUs (Intel Xeon).", "Our DFT code, HSE06 single point with band energies (16 atoms, 54 k-points, bands at 1 k-point): 4.4 min on 16 vCPUs (AMD EPYC).", "Our DFT code, HSE06 single point (16 atoms, 54 k-points): 3.6 min on 16 vCPUs (AMD EPYC).", "Our DFT code, r²SCAN single point with band energies (16 atoms, 54 k-points, bands at 4 k-points): 19 s on 4 vCPUs (Intel Xeon).", "Our DFT code, r²SCAN DFPT Γ-point phonons, permittivity and Born charges with their ground state (16 atoms, 108 k-points, 441-point k-mesh for the density and further k-points of its own for the field's response): 6.4 min on 16 vCPUs (AMD EPYC).", "pydefect, finite-size charge corrections, 7 runs: 2 to 3 s each on 4 vCPUs, summing to 15 s.", "Its runs, timed or not, include those on the perfect crystal, and any on an element, but not those behind its hull of competing phases."]}}